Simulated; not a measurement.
{"formula": "Ba2Ge2Te5", "space_group": "Pna2_1", "property": "surface energy and band edges", "of": {"face": "(0 1 0)", "termination": "Te, with GeTe at 0.21 Å, Te at 0.42 Å and Te at 0.72 Å beneath it as cut"}, "method": {"name": "r²SCAN+rVV10 on a slab, with HSE06 for the band edges that are marked so", "program": "dft", "known_error": "In our tests on ten faces, ionisation energies were on average 0.4 eV off in HSE06 and 0.8 in r²SCAN, and up to 1.1 and 1.7 too low (MgO), and seven faces' affinities 0.3 and 0.4 eV off on average, and up to 0.9 and 1.2; the surface energy is untested."}, "notes": ["The band edges are the crystal's own, and leave out the face's states in the gap.", "The cut breaks 10.4 Ba–Te (3.54 to 4.00 Å) and 1.5 Ge–Te (2.61 Å) bonds per nm², besides 1.5 Ba–Ge (3.82 Å) and 1.5 Ba–Te (4.24 Å) contacts, for the two new faces together.", "The slab is bare and stoichiometric. A learned potential (PET-OMat) chose its cut and starting positions, from which r²SCAN+rVV10 relaxed it, with its middle held. A reconstruction may have been missed.", "The values leave out spin–orbit coupling.", "The remaining notes are on the crystal's structure and ground state.", "Without spin–orbit coupling, a narrow gap in r²SCAN+rVV10 of a compound of Sb, Te, Hg or Tl can be too wide as well as too narrow."], "caution": "Some of these results are doubtful; see the notes after them.", "values": {"surface_energy_J_per_m2": 0.46, "ionisation_energy_eV": 5.37, "electron_affinity_eV": 4.4, "ionisation_energy_hse06_eV": 5.59, "electron_affinity_hse06_eV": 4.24, "gap_at_face_eV": 0.74, "filled_surface_states_above_valence_top_eV": 0.23, "tensile_surface_stress_averaged_over_directions_N_per_m": 0.1, "outer_atoms_move_out_from_slab_middle_A": {"Te": 0.11}}, "structure": {"cell": {"a": 13.426, "b": 9.211, "c": 9.993}, "sites": [["Ba", "4a", 0.1658, 0.1044, 0], ["Ba", "4a", 0.181, 0.0613, 0.4829], ["Ge", "4a", 0.0223, 0.3213, 0.6901], ["Ge", "4a", 0.0634, 0.5246, 0.3563], ["Te", "4a", 0.0044, 0.9545, 0.2382], ["Te", "4a", 0.0551, 0.6774, 0.9483], ["Te", "4a", 0.0811, 0.7013, 0.5549], ["Te", "4a", 0.2116, 0.3766, 0.2624], ["Te", "4a", 0.2151, 0.3441, 0.7178]], "relaxed_in": "r²SCAN+rVV10", "starting_structure": "a calculated one from the Materials Project", "slab": {"atoms": 108, "thickness_A": 27.6, "surface_cell": {"a": 9.99, "b": 13.43, "gamma": 90.0}}}, "ground_state": {"method": "r²SCAN+rVV10", "program": "dft", "energy_above_hull_meV_per_atom": 0, "magnetic_order": "none"}, "notes_on_the_results": {"notes": ["Relaxing forms new Ge–Te bonds of 2.68 Å in place of severed ones.", "It moves Ge atoms by up to 1.1 Å, so the values are of a face that has rearranged, and may no longer end as it was cut.", "Another cut of this face gives 0.54 J/m²."]}, "run_times": {"this_property": ["The learned potential PET-OMat, first guess at the structure, which DFT may not use (36 atoms): 12 s on 4 vCPUs (AMD EPYC).", "The learned potential PET-OMat, screening and relaxations of candidate slabs, 5 runs: from 60 s (at most 128 atoms, 1 face) to 5.3 min (at most 128 atoms, 13 faces) on 16 vCPUs, summing to 11 min.", "r²SCAN+rVV10 relaxation in a fixed cell, 11 runs (cell with vacuum): from 47 s (36 atoms, 4 k-points, 7 steps) to 16 min (108 atoms, 12 k-points, 9 steps) on 16 vCPUs, summing to 41 min.", "r²SCAN+rVV10 single point, 23 runs: from 15 s (36 atoms, 4 k-points, cell with vacuum) to 6.6 min (108 atoms, 30 k-points, cell with vacuum) on 16 vCPUs, summing to 39 min.", "r²SCAN+rVV10 single point, 2 runs (108 atoms, 30 k-points, cell with vacuum): 7.0 to 8.8 min each on 32 vCPUs (AMD EPYC).", "r²SCAN+rVV10 single point with band energies, 6 runs: from 12 s (36 atoms, 8 k-points, bands at 1 k-point) to 12 min (108 atoms, 6 k-points, bands at 12 k-points, cell with vacuum) on 16 vCPUs, summing to 30 min.", "HSE06 single point with band energies (36 atoms, 4 k-points, bands at 3 k-points): 50 s on 32 vCPUs (AMD EPYC).", "HSE06 single point, 5 runs (cell with vacuum): from 1.7 min (36 atoms, 4 k-points) to 17 min (72 atoms, 6 k-points) on 16 vCPUs, summing to 33 min.", "Together these used 50 vCPU-hours.", "These runs were for 6 cuts of its faces together."]}}